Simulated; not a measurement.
{"formula": "YAg3P2S8", "space_group": "C2/c", "property": "dielectric response", "method": {"name": "r²SCAN perturbation theory, at 0 K", "program": "dft", "known_error": "In our tests against measurements, in r²SCAN, electronic permittivities over 5, in transition metals' compounds, were typically 16% too high (12 crystals), and static ones under 20 in those compounds were 13% off (10, mostly measured at room temperature)."}, "notes": ["The indices and the reflectance, at normal incidence, hold well below the gap and above the vibrations, and the polarisability is by Clausius and Mossotti's relation. A single permittivity is a mean over directions, and the single index and the reflectance follow from the mean electronic permittivity. The principal indices are listed lowest first, and the birefringence is their spread.", "Tensors have x along a and y in the plane of a and b, and a Born tensor is that of the atom at its site's listed position, with a row for each direction of the field. An element's sites are numbered in the structure's order.", "The listed frequencies are harmonic, at Γ and transverse, with each degenerate set given once. Stability away from Γ wasn't calculated.", "The remaining notes are on the crystal's structure and ground state.", "r²SCAN puts Cu's and Ag's filled d levels too high, so such a compound's gap is typically 0.6 to 1.1 eV too narrow, and can close."], "caution": "Some of these results are doubtful; see the notes after them.", "values": {"static_permittivity": 10.0, "electronic_permittivity": 5.65, "ionic_permittivity": 4.36, "refractive_index": 2.38, "principal_refractive_indices": [2.27, 2.428, 2.429], "birefringence": 0.159, "reflectance_below_the_gap": 0.166, "electronic_polarisability_Å3_per_formula_unit": 45.3, "static_permittivity_tensor": [[9.5, 0, -2.37], [0, 11.0, 0], [-2.37, 0, 9.57]], "electronic_permittivity_tensor": [[5.42, 0, -0.36], [0, 5.9, 0], [-0.36, 0, 5.62]], "born_charges_e": [{"site": "Ag1", "mean": 0.98, "tensor": [[0.94, 0, 0.07], [0, 1.14, 0], [-0.19, 0, 0.86]]}, {"site": "Ag2", "mean": 1.21, "tensor": [[1.25, -0.15, 0.03], [-0.09, 1.05, 0.21], [0.01, 0.13, 1.32]]}, {"site": "Y", "mean": 3.44, "tensor": [[2.73, 0, -0.43], [0, 4.25, 0], [-0.87, 0, 3.33]]}, {"site": "P", "mean": 2.62, "tensor": [[2.52, -0.09, -1.14], [-0.26, 3.15, -0.33], [-0.63, 0.26, 2.17]]}, {"site": "S1", "mean": -1.55, "tensor": [[-1.54, -0.07, 0.06], [0.08, -1.5, -0.14], [-0.02, -0.31, -1.62]]}, {"site": "S2", "mean": -1.47, "tensor": [[-1.09, 0.4, 0.35], [0.45, -2.3, -0.13], [0.34, -0.35, -1.01]]}, {"site": "S3", "mean": -1.51, "tensor": [[-1.36, 0.32, 0.8], [0.35, -1.45, 0.02], [0.86, -0.17, -1.72]]}, {"site": "S4", "mean": -1.5, "tensor": [[-1.61, -0.39, 0.07], [-0.4, -1.65, 0.43], [-0.04, 0.3, -1.26]]}], "infrared_active_frequencies_cm-1": [42, 43, 49, 60, 62, 72, 76, 84, 90, 104, 106, 115, 121, 123, 141, 154, 159, 170, 183, 189, 194, 216, 223, 257, 264, 264, 268, 275, 284, 309, 309, 409, 411, 524, 527, 543, 543, 568, 574], "permittivity_that_each_adds": [0.29, 0.24, 0.22, 0.44, 0.17, 0.02, 0.04, 0.06, 0.25, 0.17, 0.2, 0.01, 0.05, 0.4, 0.37, 0.33, 0.01, 0.09, 0.01, 0.02, 0.02, 0.04, 0.12, 0.08, 0.01, 0.02, 0.02, 0.09, 0.0, 0.1, 0.03, 0.0, 0.0, 0.01, 0.11, 0.15, 0.07, 0.08, 0.02], "other_optical_frequencies_cm-1": [37, 41, 45, 50, 60, 62, 67, 72, 73, 80, 101, 104, 104, 108, 122, 133, 134, 153, 155, 156, 172, 193, 198, 209, 215, 218, 257, 260, 272, 273, 273, 274, 304, 312, 411, 413, 522, 524, 535, 541, 572, 576], "highest_polar_longitudinal_frequency_cm-1": 585}, "structure": {"cell": {"a": 17.012, "b": 9.281, "c": 9.454, "beta": 123.32}, "sites": [["Ag", "4e", 0, 0.0681, 0.25], ["Ag", "8f", 0.151, 0.1138, 0.7749], ["Y", "4e", 0, 0.4672, 0.25], ["P", "8f", 0.098, 0.2575, 0.0679], ["S", "8f", 0.0419, 0.3224, 0.5803], ["S", "8f", 0.1251, 0.0527, 0.0235], ["S", "8f", 0.1346, 0.2636, 0.3123], ["S", "8f", 0.1684, 0.4057, 0.0195]], "relaxed_in": "r²SCAN", "starting_structure": "a calculated one from the Materials Project"}, "ground_state": {"method": "r²SCAN", "program": "dft", "energy_above_hull_meV_per_atom": 0, "magnetic_order": "none"}, "notes_on_the_results": {"notes": ["The k-mesh may be coarse for the vibrations. It wasn't refined further, since a small error in their forces would change the static permittivity by under 4%.", "Of the 4.36 that the ions add to the mean permittivity, 0.44 comes from the vibration at 60 cm⁻¹ (kinetic energy 68% Ag and 24% S), 0.40 from that at 123 cm⁻¹ (71% S and 12% Y) and 0.37 from that at 141 cm⁻¹ (47% S, 24% Y, 17% Ag and 12% P). The lowest vibration that adds 0.1 or more is at 42 cm⁻¹ (83% Ag and 15% S), and adds 0.29. The polar vibrations' mean frequency, weighted by what each adds and taken over inverse squares, is 79 cm⁻¹.", "The lowest optical vibration's kinetic energy is 83% Ag and 15% S, and the highest one's 62% P and 38% S.", "The structure's symmetry forbids piezoelectricity."]}, "run_times": {"this_property": ["r²SCAN DFPT Γ-point phonons, permittivity and Born charges with their ground state (28 atoms, 3×3×3 k-mesh, further k-points of its own for the field's response): 2.5 min on 16 vCPUs (AMD EPYC)."]}}